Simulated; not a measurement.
{"formula": "Pr5Si3N9", "space_group": "Cmce", "property": "effective masses", "method": {"name": "r²SCAN without spin–orbit coupling or phonons, as the bare bands' conductivity masses, averaged over each edge's carriers at 300 K", "program": "Our DFT code and BoltzTraP2 26.3.1", "known_error": "We have no test with 4f electrons in the core, and in our tests against HSE06 with spin–orbit coupling, r²SCAN's mean masses were 8% off for the electrons of 12 semiconductors and 13% off for the holes of nine, which were mostly too light."}, "notes": ["A carrier's mass is the harmonic mean over directions.", "The distance to the next band is the least at one k-point, among the states within 0.1 eV of the edge.", "Real 4f levels, which are left out, can lie within the gap, and then take the place of a band edge.", "Coordinates of k are in the reciprocal axes of the conventional cell.", "The remaining notes are on the crystal's structure and ground state.", "Pr is calculated as trivalent, with its 4f electrons held in the core, so their moment and levels are left out. Its PAW file is pslibrary's, regenerated with an added f projector that was set by agreement with VASP.", "The gap in r²SCAN is usually too narrow, but the 4f levels that are left out, above all Pr's and Tb's, can really lie inside a wide gap, and make the real one narrower still."], "values": {"electron_mass_mₑ": 1.5, "electron_masses_by_direction_mₑ": {"along b": 0.84, "along c": 1.7, "along a": 5.7}, "electron_density_of_states_mass_mₑ": 1.9, "effective_density_of_conduction_states_at_300_K_per_cm3": 6.5e+19, "conduction_bottom_at": "zone-boundary point k = (0, 1, 0)", "distance_to_the_next_conduction_band_eV": 0.0, "hole_mass_mₑ": 1.2, "hole_masses_by_direction_mₑ": {"along a": 0.64, "along b": 1.3, "along c": 5.8}, "hole_density_of_states_mass_mₑ": 1.7, "effective_density_of_valence_states_at_300_K_per_cm3": 5.4e+19, "valence_top_at": "zone-boundary point k = (0, 1, 0)", "distance_to_the_next_valence_band_eV": 0.0}, "structure": {"cell": {"a": 10.598, "b": 11.341, "c": 15.949}, "sites": [["Pr", "8d", 0.2059, 0, 0], ["Pr", "8f", 0, 0.0059, 0.388], ["Pr", "8f", 0, 0.0134, 0.8347], ["Pr", "16g", 0.2101, 0.2423, 0.6307], ["Si", "8e", 0.25, 0.0367, 0.25], ["Si", "8f", 0, 0.226, 0.2744], ["Si", "8f", 0, 0.2397, 0.4826], ["N", "8f", 0, 0.1359, 0.0471], ["N", "8f", 0, 0.1598, 0.7048], ["N", "8f", 0, 0.2251, 0.8763], ["N", "16g", 0.125, 0.133, 0.2584], ["N", "16g", 0.1314, 0.1471, 0.4985], ["N", "16g", 0.2376, 0.0347, 0.8456]], "relaxed_in": "r²SCAN", "starting_structure": "a measured one from the Crystallography Open Database"}, "ground_state": {"method": "r²SCAN", "program": "our DFT code", "energy_above_hull_meV_per_atom": 0, "magnetic_order_without_4f_moments": "none"}, "run_times": {"this_property": ["Our DFT code, r²SCAN single point with band energies, 6 runs (68 atoms, 16 k-points): from 23 s (bands at 18 k-points) to 4.2 min (bands at 320 k-points) on 16 vCPUs (AMD EPYC), summing to 12 min.", "BoltzTraP2, band interpolation and Boltzmann transport (68 atoms, 14 bands, 298 irreducible k-points): 14 s on 4 vCPUs (Intel Xeon).", "Together these used 3.1 vCPU-hours."]}}